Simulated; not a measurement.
{"material": "amorphous SiO₂/largely crystalline HfO₂ with an oxide layer of 50% Ca and 50% La, at 3.6×10¹⁴ cations/cm²", "family": "thinner and thicker dipole layers between amorphous silica and largely crystalline hafnia", "design": {"dopant": "Ca", "codopant": "La", "share": 50, "cations": 4}, "added_cations_1e14_per_cm2": {"Ca": 1.81, "La": 1.81}, "method": "Learned potentials made this structure. NEP89 quenched the two films, and PET-MAD relaxed them, and then, with every mass set to 25 u, melted the middle of the stack at 5000 K, held it at 3200 K for 4.5 ps, cooled it to 1400 K in 9 ps and then to 100 K, and relaxed it. r²SCAN at 500 eV (PAW, Γ point, dipole correction) then relaxed it for up to 12 steps, towards 0.12 eV/Å. Atoms tagged 0 stayed where the potentials put them, and those tagged 2 moved as one body. The undoped stacks' and crystalline oxides' values were calculated beforehand in the DFT code, with the same PAW files. A threshold shift is the vacuum step of a blank, which is the same stack with a layer of HfO₂, less this stack's. The blank's layer has as many cations as this one. What HSE06 adds to the blank is taken from a blank with eight. No cell was tested for whether bonds still join the silica to the hafnia.", "check_against_measurements": "At this dose the method failed its check. With La, Al and Y, mean shifts from the blank were 0.165 V off, where predicting no shift gives 0.166, though the three came out in the measured order. From the stack with no layer, which wasn't the check's zero, they were 0.05 V off. The measured values were interpolated or scaled from other doses, and the other elements and quantities are unchecked at this one. No measured shift was compared for Ca. Measured with La alone, in other stacks: −55 mV for each 10¹⁴/cm² (Suarez-Segovia et al., IEEE Electron Device Letters), and −0.35 V from a cap of unknown dose (Sato et al., VLSI Symposium 2008).", "limits": "There is no silicon channel, gate metal or fixed charge, and the layer was put at the interface by hand. The potentials have no explicit long-range electrostatics. PET-MAD's energies favour large dipoles more than r²SCAN's do, so it probably exaggerates differences between layers. The slab's free faces can set its gap. The melt's height is fixed by an assumed volume for each oxide, which the added thickness mostly repeats.", "note": "This is one small glass. Its step scatters from glass to glass by 0.6 to 1.2 V, depending on the layer, so only the mean of many is a prediction. A state's shares are as the DFT code divides it among the atoms, and another division would give other shares.", "zero_of_the_shifts": "The blank only adds HfO₂ to HfO₂, which should shift nothing, yet its vacuum step lies 0.21 ± 0.05 V from that of the stack with no layer, for an unknown cause. So the zero of these shifts is unsure by about that much, and those from the blank were mostly more negative than the measured ones.", "threshold_shift_of_all_cells_V": {"mean": -0.35, "standard_error": 0.078, "cells": 127, "mean_from_the_stack_with_no_layer": -0.136}, "r2SCAN": {"vacuum_step_hafnia_less_silica_eV": 0.337, "slab_gap_eV": 3.689, "highest_filled_state_shares": {"O": 0.95, "Si": 0.0, "Hf": 0.04, "Ca": 0.0, "La": 0.0}, "lowest_empty_state_shares": {"O": 0.65, "Si": 0.32, "Hf": 0.01, "Ca": 0.03, "La": 0.01}, "threshold_shift_V": -2.328, "largest_force_left_eV_per_angstrom": 0.091, "dopants": {"Ca": {"effective_coordination_number": 4.08, "oxygen_bond_angstrom": 2.31, "share_of_its_oxygens_on_Si": 0.38, "share_of_its_oxygens_on_Hf": 0.62}, "La": {"effective_coordination_number": 4.39, "oxygen_bond_angstrom": 2.366, "share_of_its_oxygens_on_Si": 0.33, "share_of_its_oxygens_on_Hf": 0.67}}, "Si_O_Si_bridges": 45, "oxygens_on_one_Si": 6, "O_O_bonds": 0}, "structure_from_the_learned_potentials": {"cell_angstrom": [10.5, 10.5, 28.0], "elements": "O O O Si O Si O Si O O O Si Si O Si O Si O O Si O O O Si Si O O O Si Si O Si O Si O Si O Si O Si O O Si O Si O O O O Si O O O O O O O O O O Si O Si O Si O O O O O Si O Hf Hf O Hf O O O O O O Hf O Hf Hf O Hf O Hf O O O O O Hf Hf Hf O O Hf O Hf O O O O Hf Hf O O O Hf O O O Hf O O Hf O O O Hf O O O O O O Hf O Hf O O O Hf O O Hf O O Hf O O Ca Ca O La O O O La", "tags": "111010011010001111101001000000111001010101100100101101010011110010001110222112122122121111221112111212121121212122121122212221212111212212121221111111111", "positions_angstrom": [[2.919, 5.451, 9.963], [2.813, 8.964, 12.271], [4.324, 0.597, 9.943], [3.048, 6.274, 8.58], [5.427, 5.631, 9.868], [3.704, 4.766, 6.114], [3.866, 1.414, 7.625], [3.067, 10.318, 13.189], [0.158, 9.125, 12.223], [5.513, 8.206, 5.5], [6.873, 5.671, 12.114], [8.765, 9.824, 6.433], [5.03, 0.634, 8.442], [2.208, 0.648, 5.676], [2.806, 1.152, 10.522], [2.084, 10.366, 14.44], [5.616, 7.066, 9.139], [8.626, 7.641, 11.529], [8.34, 1.624, 9.991], [8.962, 6.721, 6.624], [6.557, 0.823, 18.962], [8.94, 5.704, 7.903], [10.147, 10.12, 5.588], [2.035, 5.46, 12.576], [7.987, 1.631, 8.419], [7.657, 6.452, 5.653], [0.04, 3.918, 9.061], [5.44, 9.821, 7.55], [5.764, 9.775, 5.943], [8.961, 4.293, 8.7], [3.022, 1.063, 12.12], [7.057, 7.257, 11.768], [1.667, 0.16, 10.016], [3.611, 1.467, 6.025], [2.461, 5.691, 5.512], [1.46, 8.267, 11.709], [8.666, 0.412, 7.622], [8.529, 2.866, 11.011], [1.766, 6.825, 7.758], [0.845, 9.487, 9.283], [6.324, 6.992, 7.697], [8.225, 4.24, 10.13], [4.252, 5.125, 10.876], [6.371, 1.542, 8.492], [6.106, 6.777, 6.092], [8.181, 10.212, 11.873], [8.414, 3.063, 7.77], [5.112, 5.533, 5.689], [1.478, 8.154, 10.079], [1.471, 6.856, 6.149], [6.372, 7.884, 10.322], [9.802, 9.441, 9.794], [4.819, 0.511, 5.348], [3.631, 5.812, 12.239], [8.879, 8.308, 7.029], [5.024, 3.825, 11.509], [3.632, 4.993, 7.735], [3.628, 3.132, 5.702], [1.2, 4.642, 11.478], [10.106, 2.742, 11.378], [9.231, 9.179, 11.342], [5.877, 4.122, 14.048], [1.202, 9.896, 6.095], [1.726, 8.403, 5.615], [6.316, 4.173, 12.51], [1.096, 9.805, 7.699], [4.09, 7.516, 8.778], [7.354, 10.024, 5.616], [7.449, 2.998, 12.212], [2.165, 2.612, 10.18], [0.78, 3.471, 10.476], [10.402, 6.494, 5.882], [4.116, 9.428, 22.218], [9.373, 9.423, 22.23], [5.263, 0.675, 22.652], [2.781, 9.232, 18.334], [4.341, 4.045, 19.286], [0.337, 2.423, 20.834], [8.815, 10.261, 17.555], [5.588, 5.927, 20.833], [5.259, 4.178, 22.647], [6.433, 7.807, 16.576], [4.112, 5.924, 22.217], [8.119, 2.423, 20.647], [7.605, 1.333, 17.279], [1.454, 0.675, 21.116], [0.966, 3.616, 16.35], [10.167, 9.421, 18.616], [1.976, 4.667, 13.942], [0.492, 6.069, 18.37], [0.34, 9.425, 20.835], [8.114, 5.926, 20.646], [1.174, 0.494, 18.988], [2.978, 2.141, 17.487], [1.1, 4.157, 19.06], [1.449, 7.674, 21.112], [2.284, 5.269, 15.829], [4.564, 2.168, 18.768], [9.597, 2.346, 17.59], [2.823, 0.68, 22.591], [9.44, 4.079, 16.423], [0.016, 7.669, 22.645], [7.716, 6.631, 17.704], [5.259, 7.675, 22.649], [7.874, 5.471, 15.894], [4.183, 0.131, 18.667], [8.077, 0.675, 22.609], [6.224, 4.269, 16.041], [4.114, 2.424, 22.22], [3.962, 9.21, 16.608], [2.862, 5.921, 20.628], [1.041, 9.303, 17.09], [1.45, 4.173, 21.113], [2.868, 9.436, 20.63], [2.635, 7.141, 15.053], [5.594, 9.428, 20.838], [1.08, 2.445, 18.09], [9.191, 5.046, 18.1], [2.819, 4.176, 22.586], [9.371, 2.42, 22.23], [0.334, 5.922, 20.83], [0.362, 6.116, 16.273], [8.074, 7.676, 22.603], [6.704, 4.176, 21.129], [0.016, 4.172, 22.648], [4.375, 5.268, 16.268], [2.866, 2.423, 20.629], [6.3, 5.239, 18.008], [2.82, 7.677, 22.581], [7.844, 2.895, 15.884], [5.758, 9.286, 17.986], [1.339, 7.856, 19.09], [9.368, 5.921, 22.229], [6.825, 7.871, 19.043], [8.073, 4.174, 22.603], [8.123, 9.433, 20.647], [4.338, 5.809, 18.509], [0.02, 0.672, 22.65], [4.235, 7.862, 18.722], [6.708, 0.676, 21.132], [9.482, 7.573, 18.269], [5.593, 2.425, 20.839], [6.704, 7.676, 21.13], [1.269, 6.91, 12.568], [2.456, 5.886, 17.784], [6.055, 10.198, 11.982], [4.19, 0.824, 15.847], [5.654, 2.584, 17.118], [0.852, 8.423, 15.048], [6.28, 8.1, 12.887], [4.586, 10.238, 13.759], [6.329, 0.054, 16.428], [4.906, 7.838, 14.867]]}, "structure_after_r2SCAN": {"cell_angstrom": [10.5, 10.5, 28.0], "elements": "O O O Si O Si O Si O O O Si Si O Si O Si O O Si O O O Si Si O O O Si Si O Si O Si O Si O Si O Si O O Si O Si O O O O Si O O O O O O O O O O Si O Si O Si O O O O O Si O Hf Hf O Hf O O O O O O Hf O Hf Hf O Hf O Hf O O O O O Hf Hf Hf O O Hf O Hf O O O O Hf Hf O O O Hf O O O Hf O O Hf O O O Hf O O O O O O Hf O Hf O O O Hf O O Hf O O Hf O O Ca Ca O La O O O La", "tags": "111010011010001111101001000000111001010101100100101101010011110010001110222112122122121111221112111212121121212122121122212221212111212212121221111111111", "positions_angstrom": [[2.941, 5.441, 9.952], [2.884, 9.108, 12.274], [4.323, 0.646, 9.935], [3.048, 6.274, 8.58], [5.45, 5.636, 9.847], [3.704, 4.766, 6.114], [3.866, 1.414, 7.625], [3.12, 10.476, 13.194], [0.231, 9.204, 12.222], [5.513, 8.206, 5.5], [6.905, 5.763, 12.098], [8.765, 9.824, 6.433], [5.03, 0.634, 8.442], [2.208, 0.648, 5.676], [2.82, 1.239, 10.508], [2.105, 10.551, 14.405], [5.622, 7.078, 9.141], [8.652, 7.727, 11.513], [8.336, 1.656, 9.994], [8.962, 6.721, 6.624], [6.755, 1.1, 18.954], [8.94, 5.704, 7.903], [10.147, 10.12, 5.588], [2.085, 5.546, 12.577], [7.987, 1.631, 8.419], [7.657, 6.452, 5.653], [0.04, 3.918, 9.061], [5.44, 9.821, 7.55], [5.764, 9.775, 5.943], [8.961, 4.293, 8.7], [3.033, 1.197, 12.1], [7.081, 7.353, 11.754], [1.672, 0.272, 9.974], [3.611, 1.467, 6.025], [2.461, 5.691, 5.512], [1.551, 8.371, 11.726], [8.666, 0.412, 7.622], [8.547, 2.9, 11.019], [1.766, 6.825, 7.758], [0.881, 9.55, 9.298], [6.324, 6.992, 7.697], [8.229, 4.26, 10.127], [4.284, 5.149, 10.87], [6.371, 1.542, 8.492], [6.106, 6.777, 6.092], [8.304, 10.316, 11.928], [8.414, 3.063, 7.77], [5.112, 5.533, 5.689], [1.56, 8.25, 10.09], [1.471, 6.856, 6.149], [6.388, 7.913, 10.294], [9.841, 9.493, 9.806], [4.819, 0.511, 5.348], [3.674, 5.879, 12.198], [8.879, 8.308, 7.029], [5.072, 3.873, 11.534], [3.632, 4.993, 7.735], [3.628, 3.132, 5.702], [1.211, 4.704, 11.507], [10.124, 2.79, 11.378], [9.299, 9.247, 11.366], [5.959, 4.246, 14.066], [1.202, 9.896, 6.095], [1.726, 8.403, 5.615], [6.362, 4.265, 12.525], [1.096, 9.805, 7.699], [4.09, 7.516, 8.778], [7.354, 10.024, 5.616], [7.481, 3.065, 12.228], [2.189, 2.702, 10.163], [0.799, 3.535, 10.491], [10.402, 6.494, 5.882], [4.333, 9.719, 22.195], [9.59, 9.714, 22.208], [5.48, 0.966, 22.629], [2.959, 9.54, 18.312], [4.545, 4.349, 19.294], [0.554, 2.714, 20.811], [8.991, 10.556, 17.585], [5.805, 6.218, 20.81], [5.476, 4.469, 22.625], [6.654, 8.133, 16.565], [4.329, 6.216, 22.195], [8.336, 2.715, 20.624], [7.8, 1.634, 17.278], [1.671, 0.966, 21.093], [1.148, 3.891, 16.354], [10.343, 9.705, 18.629], [2.07, 4.81, 13.97], [0.683, 6.344, 18.367], [0.556, 9.716, 20.812], [8.331, 6.218, 20.624], [1.381, 0.767, 18.959], [3.173, 2.459, 17.475], [1.289, 4.44, 19.043], [1.666, 7.965, 21.089], [2.474, 5.545, 15.813], [4.742, 2.47, 18.775], [9.78, 2.641, 17.572], [3.04, 0.971, 22.568], [9.631, 4.365, 16.39], [0.233, 7.961, 22.623], [7.903, 6.928, 17.686], [5.475, 7.967, 22.626], [8.048, 5.769, 15.856], [4.372, 0.437, 18.628], [8.294, 0.967, 22.586], [6.409, 4.555, 16.048], [4.33, 2.716, 22.197], [4.14, 9.512, 16.594], [3.079, 6.213, 20.606], [1.205, 9.578, 17.072], [1.667, 4.464, 21.09], [3.084, 9.727, 20.608], [2.758, 7.374, 14.991], [5.811, 9.719, 20.816], [1.262, 2.732, 18.072], [9.375, 5.337, 18.064], [3.036, 4.468, 22.564], [9.588, 2.712, 22.207], [0.551, 6.213, 20.807], [0.548, 6.376, 16.249], [8.29, 7.967, 22.581], [6.921, 4.467, 21.106], [0.233, 4.463, 22.625], [4.571, 5.621, 16.199], [3.083, 2.714, 20.607], [6.467, 5.548, 17.977], [3.037, 7.968, 22.558], [8.025, 3.195, 15.866], [5.964, 9.596, 17.99], [1.532, 8.139, 19.068], [9.585, 6.212, 22.206], [7.034, 8.171, 19.027], [8.29, 4.466, 22.58], [8.34, 9.724, 20.625], [4.513, 6.117, 18.534], [0.237, 0.964, 22.628], [4.427, 8.169, 18.702], [6.925, 0.968, 21.11], [9.688, 7.865, 18.194], [5.81, 2.717, 20.817], [6.92, 7.968, 21.107], [1.348, 7.0, 12.542], [2.643, 6.155, 17.765], [6.18, 10.379, 12.088], [4.393, 1.131, 15.849], [5.851, 2.89, 17.135], [0.888, 8.627, 15.088], [6.335, 8.238, 12.859], [4.644, 10.448, 13.751], [6.522, 0.369, 16.41], [5.024, 8.055, 14.943]]}, "run_times": ["melt and quench of 2 cells with the learned potential PET-MAD, 64 runs (153 atoms): 2,078 to 5,791 s each on 4 vCPUs (AMD EPYC, Intel Xeon).", "r²SCAN relaxation, 127 runs (153 atoms): 92 to 796 s each on 16 vCPUs (AMD EPYC, Intel Xeon).", "HSE06 single point, 4 runs (153 atoms): 467 to 1,190 s each on 16 vCPUs (AMD EPYC, Intel Xeon)."]}